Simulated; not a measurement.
{"formula": "BaHf(AsO4)2", "space_group": "P-3", "property": "elastic stiffness", "method": {"name": "r²SCAN, from the stresses under strains of about 1% with the atoms relaxed, at 0 K", "program": "dft", "known_error": "In our tests of r²SCAN on semiconductors and insulators without moments, the bulk modulus was typically 6% from the measured one (167 crystals), and the shear modulus 4%, mostly too high (57)."}, "notes": ["The constants are the independent ones, in Voigt's notation, with x along a and y in the plane of a and b.", "The first three moduli are a polycrystal's, as Hill's means of Reuss's and Voigt's bounds, and they give the sound speeds and the Debye temperature. The hydrostatic bulk modulus is a single crystal's, in the limit of zero pressure. The minimum conductivity is Cahill's estimate of what vibrations alone would carry in the same solid fully disordered, at high temperature, and isn't the crystal's.", "An elastically stable crystal can still have unstable vibrations.", "The values leave out spin–orbit coupling.", "The remaining notes are on the crystal's structure and ground state.", "The gap in r²SCAN is typically 20 to 30% too narrow, by our tests."], "caution": "The crystal's structure or ground state is in some doubt; see the notes after the results.", "values": {"bulk_modulus_GPa": 35.6, "shear_modulus_GPa": 29.0, "young_modulus_GPa": 68.4, "poisson_ratio": 0.18, "elastically_stable": true, "elastic_constants_GPa": {"C11": 70.6, "C12": 0.1, "C13": 29.7, "C33": 68.5, "C44": 35.7, "C14": 6.0, "C15": -0.9}, "density_g_per_cm3": 5.3, "hydrostatic_bulk_modulus_GPa": 34.6, "bulk_modulus_bounds_GPa": [34.6, 36.5], "shear_modulus_bounds_GPa": [26.7, 31.4], "universal_anisotropy_index": 0.93, "bulk_over_shear_modulus": 1.23, "young_moduli_along_x_y_z_GPa": [54.3, 54.3, 43.5], "linear_compressibilities_along_x_y_z_per_TPa": [12.6, 12.6, 3.67], "longitudinal_sound_speed_km_per_s": 3.74, "transverse_sound_speed_km_per_s": 2.34, "mean_sound_speed_km_per_s": 2.58, "debye_temperature_K": 308, "minimum_lattice_thermal_conductivity_W_per_m_K": 0.75}, "structure": {"cell": {"a": 5.273, "c": 7.719}, "sites": [["Ba", "1a", 0, 0, 0], ["Hf", "1b", 0, 0, 0.5], ["As", "2d", "1/3", "2/3", 0.2596], ["O", "2d", "1/3", "2/3", 0.0452], ["O", "6g", 0.0741, 0.3352, 0.3333]], "relaxed_in": "r²SCAN", "starting_structure": "a calculated one from the Alexandria database"}, "ground_state": {"method": "r²SCAN", "program": "dft", "energy_above_hull_meV_per_atom": 14, "magnetic_order": "none"}, "notes_on_the_results": {"notes": ["The remaining notes are on the crystal's structure and ground state.", "The crystal lies 14 meV per atom above another structure of this formula, one from OQMD in space group C2/m."]}, "run_times": {"this_property": ["r²SCAN relaxation in a fixed cell for the elastic constants, 5 runs (12 atoms, 150 k-points): from 5 s (4 steps) to 22 s (5 steps) on 16 vCPUs (AMD EPYC), summing to 73 s."]}}